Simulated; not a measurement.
{"formula": "CrPt8Ga2", "space_group": "C2/m", "property": "relaxed structure and formation energy", "method": {"name": "r²SCAN", "program": "our DFT code", "known_error": "On magnetic metals in our tests, it missed measured formation enthalpies by 0.08 eV per atom and volumes by 2% on average. Its competing phases and elements may have used any of our builds. Put on one zero, their energies agreed within 0.13 meV per atom in nine of ten, but about one magnetic run in fifty ended in another state."}, "notes": ["A learned potential took the relaxation's first steps, and DFT finished it. No distortion of lower symmetry was looked for, except any that an order of spins or orbitals brings, so the crystal may be unstable against one.", "The values with spin–orbit coupling rest on a further run, with no atom moved and the spins started along c. All the others leave it out. In our tests on six compounds, our DFT code and VASP differed by 0.01 eV per atom on average in the coupling's effect on the formation energy.", "The hull is built from a list of measured and predicted phases of these elements, in the same method. Most of those were relaxed by a learned potential and then loosely by DFT, which in a few left the potential's cell as it was.", "In our tests the cohesive energies of 22 transition metals missed by 0.4 eV per atom on average, and a compound carries its elements' errors in proportion.", "The states at the Fermi level are averaged over about 0.1 eV.", "A label such as Pt1 counts that element's sites, in the structure's order.", "The formation energy is relative to antiferromagnetic bcc Cr, fcc Pt and α-Ga.", "Our list of phases has no other structure of this formula, so none was compared.", "r²SCAN puts the magnetic metals Cr, Fe and Co too low in energy beside many of their compounds, so one that has been made can seem unstable, most of all where that element is among its competing phases. In our tests, the formation energies of CoSb, Co₂P, Zr₂Co, HfCo₂, FeGe, FeSi and Cr₃Si lay about 0.1 to 0.2 eV per atom above measured ones, but those of Pt's alloys with Cr or Fe (CrPt₃, FePt, FePt₃ and Fe₃Pt) lay about as far below.", "A non-collinear magnetic order, of which none was calculated, may be lower.", "r²SCAN can give a metal moments that are too large, or that the real one lacks, and can choose the wrong order."], "structure": {"cell": {"a": 14.031, "b": 3.979, "c": 6.262, "beta": 109.17}, "sites": [["Cr", "2a", 0, 0, 0], ["Pt", "4i", 0.0973, 0, 0.4602], ["Pt", "4i", 0.1769, 0, 0.9332], ["Pt", "4i", 0.3514, 0, 0.7839], ["Pt", "4i", 0.4562, 0, 0.2686], ["Ga", "4i", 0.2826, 0, 0.3456]], "relaxed_in": "r²SCAN", "before_relaxation": {"source": "a calculated one from the Alexandria database", "space_group": "C2/m", "cell": {"a": 14.161, "b": 4.009, "c": 6.288, "beta": 108.95}, "sites": [["Cr", "2a", 0, 0, 0], ["Pt", "4i", 0.0951, 0, 0.4571], ["Pt", "4i", 0.1769, 0, 0.9319], ["Pt", "4i", 0.3524, 0, 0.7867], ["Pt", "4i", 0.4563, 0, 0.2654], ["Ga", "4i", 0.2829, 0, 0.3467]]}}, "values": {"formation_energy_eV_per_atom": -0.378, "energy_above_hull_meV_per_atom": 83, "cohesive_energy_eV_per_atom": 5.34, "band_gap_eV": 0.0, "states_at_fermi_level_per_eV_per_atom": 0.72, "unenhanced_sommerfeld_coefficient_mJ_per_K2_per_mol_of_atoms": 1.69, "density_g_per_cm3": 17.62, "volume_Å3_per_atom": 15.01, "magnetic_order": "antiferromagnetic", "kind_of_order_is_decided_in_this_method": true, "net_moment_μB_per_formula_unit": 0.0, "formation_energy_with_spin_orbit_eV_per_atom": -0.353, "band_gap_with_spin_orbit_eV": 0.0, "states_at_fermi_level_with_spin_orbit_per_eV_per_atom": 0.69, "dimensions_of_bonding": 3, "is_polar": false, "nearest_neighbours_Å": {"Pt–Ga": 2.52, "Cr–Pt": 2.65}, "neighbours": {"Cr": "12 Pt at 2.65 to 2.88 Å [cuboctahedron]", "Pt1": "3 Ga (2 at 2.63 and 1 at 2.92 Å), 8 Pt at 2.75 to 2.93 Å and 1 Cr at 2.75 Å [cuboctahedron]", "Pt2": "3 Ga (1 at 2.52 and 2 at 2.82 Å), 1 Cr at 2.65 Å and 8 Pt at 2.74 to 2.89 Å [cuboctahedron]", "Pt3": "3 Ga (1 at 2.59 and 2 at 2.67 Å), 7 Pt at 2.75 to 2.91 Å and 2 Cr at 2.88 Å [cuboctahedron]", "Pt4": "1 Ga at 2.63 Å, 9 Pt at 2.74 to 2.91 Å and 2 Cr at 2.80 Å [cuboctahedron]", "Ga": "10 Pt at 2.52 to 2.92 Å and 2 Ga at 3.11 Å [cuboctahedron]"}, "shortest_distances_of_other_pairs_Å": {"Cr–Ga": 3.84, "Cr–Cr": 3.98}, "lowest_mixture_of_other_formulas": [{"formula": "Pt3Ga", "space_group": "P4/mbm", "share_of_atoms": 0.727, "formation_energy_eV_per_atom": -0.48, "structure_is_from": "the Materials Project"}, {"formula": "CrPt2", "space_group": "I4/mmm", "share_of_atoms": 0.273, "formation_energy_eV_per_atom": -0.413, "structure_is_from": "our own calculations"}], "energy_above_that_mixture_meV_per_atom": 83}, "run_times": {"relaxation_and_ground_state": ["The learned potential PET-OMat, first guess at the structure, which DFT may not use (11 atoms): 12 s on 4 vCPUs (AMD EPYC).", "Our DFT code, r²SCAN single point (11 atoms, 72 k-points, spin-polarised): 32 s on 4 vCPUs (Intel Xeon).", "Our DFT code, r²SCAN single point, 12 runs (spin-polarised): from 7 s (11 atoms, 288 k-points, light settings) to 63 s (22 atoms, 320 k-points) on 16 vCPUs, summing to 5.0 min.", "Our DFT code, r²SCAN relaxation, 3 runs (spin-polarised): from 18 s (11 atoms, 243 k-points, 6 steps) to 33 s (22 atoms, 135 k-points, 5 steps) on 16 vCPUs (AMD EPYC), summing to 84 s.", "Our DFT code, r²SCAN single point with band energies (22 atoms, 320 k-points, bands at 232 k-points, spin-polarised): 3.5 min on 16 vCPUs (Intel Xeon).", "Our DFT code, r²SCAN single point with density of states (22 atoms, 80 k-points, 640-point k-mesh for the density of states, spin-polarised): 46 s on 16 vCPUs (AMD EPYC).", "Our DFT code, r²SCAN+SOC single point with density of states (22 atoms, 80 k-points, 640-point k-mesh for the density of states): 2.8 min on 16 vCPUs (AMD EPYC).", "Together these used 3.6 vCPU-hours."]}}